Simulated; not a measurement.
{"title": "As₄(g) → As₄*, on InSb(110)", "sort": "adsorption of a growth species", "process": "epitaxy on InSb from the vapour, or its doping, pretreatment or contamination", "equation": "As₄(g) → As₄*", "surface": "InSb(110): unreconstructed, and the face of cleavage rather than the usual one of growth. It is clean. In the equation, * marks a group on the surface.", "molecules": ["tetraarsenic"], "series": [{"series": "adsorption of a growth species, as the crystal changes (reaction: As₄(g) → As₄*; face: (110); cover: none)", "what_changes": "the crystal", "here": "InSb"}, {"series": "adsorption of a growth species, as the reaction changes (crystal: InSb; face: (110); cover: none)", "what_changes": "the reaction", "here": "As₄(g) → As₄*"}], "method": {"slab": "The slab has 5 atomic layers, and was built at the bulk's r²SCAN+rVV10 lattice constants. Its lowest layer is held, as is the underside's ending of H. The top's reconstruction and cover were chosen, and weren't tested against others. For this record DFT relaxed all but the 24 held atoms of the slab's 72 (In₃₀Sb₃₀H₁₂), in a periodic cell of 13.83 by 13.04 Å at 90° (1.80 nm²) that is 30 Å high.", "dft": "Plane-wave PAW DFT in our DFT code, with a cutoff of 510 eV (around which the plane waves fade out), a 2×2 mesh of k-points shifted from Γ by 0.5 and 0.5 of a step, Gaussian smearing of 0.02 eV and a dipole correction. Each gas is one molecule in a box, at the same cutoff. Structures were converged on r²SCAN+rVV10's own forces, to 0.03 eV/Å unless a doubt says otherwise, by our optimiser, in which a learned potential only chooses the next point. Each energy is then a single point with a search for lower electronic states, magnetic ones included. The values in HSE06-D3(BJ), rev-vdW-DF2, RPBE and ωB97M-V are such single points on r²SCAN+rVV10's structures, and not those methods' own minima or saddles. RPBE has no dispersion term, so can put a state that dispersion binds, as it does a large adsorbed molecule, far too high.", "search": "Where a state's sites or forms were searched, that was done with the potential PET-MAD (PET-MAD-S 1.6, learned from r²SCAN without spin), with D3(BJ) added. DFT relaxed the lowest few, and its lowest is given, passing over any that were seen to have split or swapped atoms. A lower form may exist."}, "known_errors": ["This sort of step hasn't been checked against measurements. Where 17 of our saddles' energies from the gas were set against experiments, mostly for small molecules on silicon and metals, r²SCAN+rVV10 was off by 0.38 eV on average (70% of their mean size), and too low in 16. On the same structures the error was 0.30 eV (55%) in rev-vdW-DF2, 0.28 eV (51%) in RPBE.", "On our structures, mostly of non-metals, VASP's single points repeated 133 of r²SCAN+rVV10's barriers to 0.008 eV on average (1% of their mean size), and 159 reaction energies to 0.012 eV (1%). A finer k-mesh moved such values by under 0.01 eV on average (under 1%), and by 0.17 eV at most.", "Energies are electronic ones, extrapolated to no smearing, with no zero-point, thermal or entropy terms and no spin–orbit coupling. They hold for this slab and coverage, and the slab's size wasn't varied for this case."], "values": [{"quantity": "adsorption energy", "definition": "The energy with the molecule in the lowest place that was found, less that of the surface and the molecule apart, so it's negative where it binds. No path from the gas was calculated.", "eV": {"r²SCAN+rVV10": -0.8, "HSE06-D3(BJ)": -1.26, "rev-vdW-DF2": -0.74, "RPBE": 0.11, "ωB97M-V": -0.77}, "agreement": "The slab's 4 methods with dispersion agree on the sign, and span 0.52 eV, or 65% of r²SCAN+rVV10's value. RPBE, without dispersion, has the opposite sign to r²SCAN+rVV10."}], "states": {"about": "All of these are r²SCAN+rVV10's, unless a key names another method. An atom's number is its place in the cell, and a bonded neighbour is any atom within about 1.3 times the sum of the covalent radii, which at a saddle can be a mere contact. Bader's charges are left out where their basins were doubtful, and on a slab with covalent bonds between like atoms, where their signs can mislead. Löwdin's are on another scale, and are too positive by the electrons that their orbitals miss, as their mean shows. A slab's gap and edges are those of the whole thin slab at its k-points, surface states and underside included, so they aren't the material's own. Those points omit Γ, so they can overstate even the slab's gap, and serve only to compare states. Where a molecule has no bound empty level, its LUMO is a state of its box. The dipole is the whole cell's, and is positive where its positive end is on top.", "each": [{"state": "the surface", "formula": "In₃₀Sb₃₀H₁₂", "forms_relaxed_by_dft": 1, "loewdin_charges_e": {"mean of all atoms": 0.02}, "gap_eV": {"r²SCAN+rVV10": 1.44, "HSE06-D3(BJ)": 1.75}, "band_edges_from_the_vacuum_eV": {"r²SCAN+rVV10": {"highest_filled": -5.04, "lowest_empty": -3.59}, "HSE06-D3(BJ)": {"highest_filled": -5.16, "lowest_empty": -3.41}}, "dipole_e_Å": 0.25}, {"state": "As₄ in the gas", "formula": "As₄", "bonded_neighbours_Å": {"As1": "As2 2.42, As4 2.42, As3 2.42", "As2": "As1 2.42, As3 2.42, As4 2.42"}, "loewdin_charges_e": {"As1": 0.07, "As2": 0.07, "mean of all atoms": 0.07}, "homo_lumo_gap_eV": {"r²SCAN+rVV10": 4.6, "HSE06-D3(BJ)": 5.15}}, {"state": "As₄ on the surface", "formula": "In₃₀Sb₃₀As₄H₁₂", "forms_relaxed_by_dft": 6, "bonded_neighbours_Å": {"As73": "As76 2.42, As75 2.43, As74 2.46", "As74": "As75 2.41, As76 2.43, As73 2.46"}, "loewdin_charges_e": {"As73": 0.08, "As74": 0.12, "mean of all atoms": 0.03}, "gap_eV": {"r²SCAN+rVV10": 1.45, "HSE06-D3(BJ)": 1.76}, "band_edges_from_the_vacuum_eV": {"r²SCAN+rVV10": {"highest_filled": -4.82, "lowest_empty": -3.37}, "HSE06-D3(BJ)": {"highest_filled": -4.93, "lowest_empty": -3.18}}, "dipole_e_Å": 0.45, "positions_Å": "As73 7.72 7.82 20.31; As74 9.61 9.26 19.68; As75 8.12 8.41 17.99; As76 9.70 6.86 19.30"}]}, "run_times": ["relaxations with the learned potential PET-MAD and D3(BJ) (76 atoms): 121 s on 8 vCPUs (AMD EPYC).", "r²SCAN+rVV10 relaxation in our DFT code, with the learned potential PET-MAD choosing the steps, 7 runs (72 to 76 atoms): 81 to 432 s each on 16 vCPUs (AMD EPYC, Intel Xeon).", "r²SCAN+rVV10 single point in our DFT code, with a search for lower electronic states, 7 runs (72 to 76 atoms): 136 to 333 s each on 16 vCPUs (AMD EPYC, Intel Xeon).", "rev-vdW-DF2 single point in our DFT code, with a search for lower electronic states, 2 runs (72 to 76 atoms): 127 to 185 s each on 16 vCPUs (AMD EPYC, Intel Xeon).", "RPBE single point in our DFT code, with a search for lower electronic states, 2 runs (72 to 76 atoms): 104 to 375 s each on 16 vCPUs (AMD EPYC, Intel Xeon).", "HSE06-D3(BJ) single point in our DFT code, with a search for lower electronic states, 2 runs (72 to 76 atoms): 29 to 32 s each on one H100.", "ωB97M-V single point in our DFT code, with a search for lower electronic states, 2 runs (72 to 76 atoms): 102 to 108 s each on one H100.", "r²SCAN+rVV10 relaxation of a molecule in our DFT code, with the learned potential PET-MAD choosing the steps (4 atoms): 13 s on 8 vCPUs (AMD EPYC).", "r²SCAN+rVV10 single point of a molecule in our DFT code, with a search for lower electronic states (4 atoms): 14 s on 8 vCPUs (AMD EPYC).", "rev-vdW-DF2 single point of a molecule in our DFT code, with a search for lower electronic states (4 atoms): 10 s on 8 vCPUs (AMD EPYC).", "RPBE single point of a molecule in our DFT code, with a search for lower electronic states (4 atoms): 6 s on 8 vCPUs (AMD EPYC).", "HSE06-D3(BJ) single point of a molecule in our DFT code, with a search for lower electronic states (4 atoms): 14 s on 8 vCPUs (AMD EPYC).", "ωB97M-V single point of a molecule in our DFT code, with a search for lower electronic states (4 atoms): 32 s on 8 vCPUs (AMD EPYC)."]}